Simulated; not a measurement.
{"formula": "TaMnPd6", "space_group": "P4/mmm", "property": "magnetic ground state among collinear orders", "method": {"name": "r²SCAN", "program": "dft", "known_error": "On metals of V to Ni other than oxides and halides in our tests, it told rightly whether a magnet has a net moment or is an antiferromagnet in 82 of 96, made strong magnets' net moments 14% too large on average, and gave moments to 13 of 22 that have no magnetic order. Its competing phases and elements may have used any of our builds. Put on one zero, their energies agreed within 0.13 meV per atom in nine of ten, but about one magnetic run in fifty ended in another state."}, "notes": ["The moments are spins alone, and a site's is that within a sphere whose radius is about 0.4 of its atom's shortest bond.", "A label such as Pd2 counts that element's sites, in the structure's order.", "The values with spin–orbit coupling rest on a further run, with no atom moved and the spins started along c. All the others leave it out.", "The polarisation is averaged over about 0.1 eV.", "Moments that are too large can reverse the polarisation's sign, as they do in iron.", "In our tests r²SCAN made most magnetic metals' net moments too large, a few by over half. A weak moment can be several times too large, and even a large one may not be real."], "caution": "Some of these results are doubtful; see the notes after them.", "structure": {"cell": {"a": 3.924, "c": 7.824}, "sites": [["Ta", "1a", 0, 0, 0], ["Mn", "1b", 0, 0, 0.5], ["Pd", "1c", 0.5, 0.5, 0], ["Pd", "1d", 0.5, 0.5, 0.5], ["Pd", "4i", 0, 0.5, 0.2444]], "relaxed_in": "r²SCAN", "starting_structure": "a calculated one from the Alexandria database"}, "values": {"magnetic_order": "ferromagnetic", "kind_of_order_is_decided_in_this_method": false, "net_moment_μB_per_formula_unit": 4.63, "magnetisation_T": 0.45, "site_moments_μB": {"Mn": 4.28, "Pd2": 0.1, "Pd3": 0.05}, "spin_polarisation_at_fermi_level_percent": 18, "with_spin_orbit": {"sizes_of_spin_moments_μB": {"Mn": 4.29}, "net_spin_moment_μB_per_formula_unit": 4.73}, "without_it_on_the_same_k_points": {"sizes_of_spin_moments_μB": {"Mn": 4.29}, "net_spin_moment_μB_per_formula_unit": 4.74}, "list_of_orders": [{"order": "spins opposed in none of the Mn–Mn pairs at 3.93 Å and all at 7.81 Å", "energy_meV_per_magnetic_atom": -1.5}, {"order": "spins opposed in none of the Mn–Mn pairs at 3.93 Å and half at 7.81 Å", "energy_meV_per_magnetic_atom": -1.3}, {"order": "parallel spins", "energy_meV_per_magnetic_atom": 0}, {"order": "spins opposed in 1/4 of the Mn–Mn pairs at 3.93 Å and none at 7.81 Å", "energy_meV_per_magnetic_atom": 21}, {"order": "spins opposed in all of the Mn–Mn pairs at 3.93 Å and all at 7.81 Å", "energy_meV_per_magnetic_atom": 41}]}, "ground_state": {"method": "r²SCAN", "program": "dft", "energy_above_hull_meV_per_atom": 0}, "notes_on_the_results": {"notes": ["By their coarse meshes of k-points, the list's energies can be several meV off.", "The magnetic order is undecided, since the lowest states are too close to rank with confidence. One of them has opposed spins and no net moment, and the values are for another.", "This is the lowest state found from eight collinear starts. The list's distances and energies, per Mn, are from rougher runs with fewer k-points, on the structure relaxed from parallel spins. With the two compared states relaxed and with the full k-points, the best other state lies 2.8 meV per Mn higher. The list leaves out further states, from +27 up."]}}